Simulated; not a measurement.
{"formula": "Sc2Rh4ZnGa", "space_group": "P4/mmm", "property": "Raman spectrum", "method": {"name": "harmonic modes at Γ, from force constants by perturbation theory in r²SCAN", "program": "The DFT code, with our own scripts for the modes and their symmetries", "known_error": "In our tests on 8 metals, half of 23 measured Raman lines were met within 2.1%, but three were 13 to 15% off."}, "notes": ["The lines' areas aren't calculated.", "The k-points can move a metal's low modes far: in our tests a denser mesh raised one by half in one metal, and made a large imaginary one real in another."], "caution": "Some of these results are doubtful; see the notes after them.", "values": {"lines_allowed_by_symmetry": 4, "strongest_line_cm-1": null, "strongest_line_percent_of_area": null, "strongest_line_efficiency_1e-9_per_cm_per_sr": null, "total_efficiency_1e-9_per_cm_per_sr": null, "lines": [{"frequency_cm-1": 132, "symmetry": "Eg", "kinetic_energy_and_motion": "Rh 100%"}, {"frequency_cm-1": 178, "symmetry": "Eg", "kinetic_energy_and_motion": "Rh 100%"}, {"frequency_cm-1": 178, "symmetry": "B1g", "kinetic_energy_and_motion": "Rh 100%"}, {"frequency_cm-1": 178, "symmetry": "A1g", "kinetic_energy_and_motion": "Rh 100%"}], "optical_modes_by_where_symmetry_allows_them": {"Raman": "A1g + B1g + 2Eg", "infrared": "4A2u + 5Eu", "neither Raman nor infrared": "B2u"}}, "structure": {"cell": {"a": 4.371, "c": 6.19}, "sites": [["Sc", "1a", 0, 0, 0], ["Sc", "1d", 0.5, 0.5, 0.5], ["Rh", "4i", 0, 0.5, 0.2475], ["Zn", "1b", 0, 0, 0.5], ["Ga", "1c", 0.5, 0.5, 0]], "relaxed_in": "r²SCAN", "starting_structure": "a calculated one from the Open Quantum Materials Database"}, "ground_state": {"method": "r²SCAN", "program": "dft", "energy_above_hull_meV_per_atom": 0, "magnetic_order": "none"}, "notes_on_the_results": {"notes": ["In r²SCAN the crystal has no gap, so any laser would be in resonance.", "A separate calculation of its harmonic spectrum, by frozen waves, found no imaginary mode at its own wavevectors."]}, "run_times": {"this_property": ["r²SCAN DFPT Γ-point phonons with their ground state (8 atoms, 720 k-points): 10 min on 16 vCPUs (Intel Xeon)."]}}